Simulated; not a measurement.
{"formula": "LiZrCoSn", "space_group": "F-43m", "property": "Bader charges", "method": {"name": "r²SCAN, with Bader's analysis of the density", "program": "our DFT code", "known_error": "In our tests on over 100 crystals, our DFT code's and VASP's mean charges of an element differed by 0.01 e in the median, and by about 0.3 e at most, in perchlorates, where our DFT code's match a calculation with all the electrons."}, "notes": ["A Bader charge is not an oxidation state: in a salt it's usually smaller, and in an alloy it also counts how the atoms share the space.", "Our own script averages the atoms' charges, and gives any maximum of the density on a bond between two like atoms of a non-metal or metalloid to those atoms.", "The values leave out spin–orbit coupling.", "The remaining notes are on the crystal's structure and ground state.", "In an intermetallic compound, boride, carbide or silicide of a transition metal, the gap in r²SCAN can be too wide as well as too narrow."], "structure": {"cell": {"a": 6.263}, "sites": [["Li", "4a", 0, 0, 0], ["Zr", "4c", 0.25, 0.25, 0.25], ["Co", "4b", 0.5, 0.5, 0.5], ["Sn", "4d", 0.75, 0.75, 0.75]], "relaxed_in": "r²SCAN", "starting_structure": "a calculated one from the Open Quantum Materials Database"}, "values": {"mean_charges_e": {"Li": 0.82, "Zr": 1.25, "Co": -1.23, "Sn": -0.84}, "mean_basin_volumes_Å3": {"Li": 3.1, "Zr": 15.6, "Co": 18.0, "Sn": 24.7}}, "ground_state": {"method": "r²SCAN", "program": "our DFT code", "energy_above_hull_meV_per_atom": 0, "magnetic_order": "none"}, "run_times": {"this_property": ["Our DFT code, r²SCAN single point with Bader charges (4 atoms, 9×9×9 k-mesh): 14 s on 4 vCPUs (Intel Xeon)."]}}